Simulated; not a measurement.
{"property": "core-level binding energies and their shifts (XPS)", "surface": "Si(100)-(2×1), with one NH₂ and one H on each dimer, and every NH₂ on the same side of the row", "species": "The face's own top atoms, with nothing added.", "structure_from": "r²SCAN+rVV10 in our DFT code relaxed it.", "series": ["Core levels of Si(100), changing how the surface is ended"], "slab": "The slab was cut from the bulk crystal, with 7 atomic layers and an H-capped back. The lowest 2 layers and their H are held. The top's arrangement is the lowest in DFT of several that annealing with the learned potential PET-MAD-S proposed. Here its cell has 56 Si, 28 H and 4 N in all, on 1.18 nm².", "definition": "A binding energy is the energy that takes one electron out of that atom's core shell, with the other electrons relaxed and the nuclei held, as in the main line of an X-ray photoelectron spectrum (XPS). It counts from the clean face's vacuum level, with the substrate's own lines held where they are on the clean face, as spectra are aligned in practice. A measured spectrum counts from the sample's Fermi level, and so lies several eV lower, so it's the distances between the lines here, the substrate's included, that compare with one. A shift is this line less the other, so that a positive one is a higher binding energy. Its initial-state part is the change in the depth of the shell's Kohn–Sham level without a hole, and its final-state part is the rest, which is negative where the hole is better screened. Satellites, multiplets and vibrations are left out.", "method": "Plane-wave PAW DFT in VASP 6.6.1, in r²SCAN, HSE06 and PBEsol, all on that one structure, with a cutoff of 450 eV, real-space projectors, Gaussian smearing of 0.05 eV, a shifted 2×2 mesh, and the Coulomb kernel cut off across the vacuum. The PAW files are Si_GW, H and N_GW. Each energy is the difference of two self-consistent total energies, with and without the hole (ΔSCF). The hole is spherical and has no spin, and the rest of the core is frozen. The runs have no spin. The electron leaves the slab. Our own classical correction turns the thin slab, with a hole in every cell, into a thick solid with one hole. It treats the hole as a charge in a layered dielectric (after Komsa and Pasquarello, Phys. Rev. Lett. 110, 095505, 2013), whose permittivity is the slab's own answer to a field in r²SCAN. With a hole the bands' fillings are held, with few or no empty bands, so VASP's warnings of too few bands and of their order are expected. The energy is minimised until a step gains under 3 meV, or for at most 16 steps (twice, if those still gain over 30), in PBEsol from the ground state's orbitals, and then in each other functional from the last one's. That aims at the state which grows out of the ground state, though where the hole pulls an empty level down, electrons can drift into it. HSE06 took one point of that mesh, plus r²SCAN's change from there to the whole mesh. Charges are Bader's, from critic2, and count the hole's own. They're only a rough guide to a shift, since a hole makes its atom's basin swell, and the border between two atoms of one element moves easily. A bond here is a distance within about 0.4 Å of the sum of two covalent radii.", "scale": "The calculation gives only differences, so each functional is made to match one measured line of each element, which no shift depends on: N 1s at 405.52 eV in NH3 gas (as given by Jana and Herbert, 2023); Si 2p3/2 at 107.1 eV in SiH4 gas (our estimate from the 107.3 eV that Ozaki et al., 2016 give for Si 2p, which we take for the doublet's centre).", "known_errors": "Our lab check was on bare and ended faces of Si, Ge, diamond and SiC, small organic molecules on Si and Ge, and bare III–V faces. r²SCAN missed 31 measured shifts between two lines of one element in one sample by 0.12 eV on average, or 25% of their mean size (HSE06 by 0.12 eV and PBEsol by 0.14 eV), and by 0.6 at most, and had the right sign in 24 of the 25 of 0.2 eV or more. It missed 6 distances between lines of unlike elements by 0.17 eV on average, or 0.06% (HSE06 by 0.16 eV and PBEsol by 0.24 eV), and by 0.3 at most. In a change of those from one species or surface to another it missed by 0.23 eV, or 25% of the changes' mean size. That met our own marks. On the molecules by which we chose the PAW files, r²SCAN's shifts differed on average from those of all-electron PySCF, whose whole core relaxes, by 0.04 eV for N (1%; 8 molecules; 0.02 eV in the final-state part alone) and 0.18 eV for Si (7%; 6 molecules; 0.11 eV in the final-state part alone). In tests on a few insulators and semiconductors, a line moved by 0.03 eV on average and 0.16 at most with the holes twice as far apart, at the same coverage (21 holes, in PBEsol); by 0.03 eV on average and 0.10 at most with a thicker slab (9 holes, in PBEsol); by 0.01 eV on average and 0.08 at most with a finer k-mesh (15 holes, in PBEsol); by 0.03 eV on average and 0.13 at most with a cutoff of 600 eV and exact projectors (9 holes, in r²SCAN). A line also depends on its structure: bonds 0.02 Å shorter moved one molecule's Hf 4f by 0.22 eV.", "substrate": {"about": "Its own lines are of a hole on one atom near the clean slab's middle, which is only 6 Å under its outermost atoms, moved by their initial-state shifts to the mean of that element's atoms there.", "binding_energy_eV": {"Si 2p3/2": {"r²SCAN": 103.25, "HSE06": 103.36, "PBEsol": 103.39}}, "standard_deviation_of_those_atoms'_levels_in_r²SCAN_eV": {"Si": 0.16}, "electronic_permittivity_in_the_slab's_middle_in_r²SCAN": 11.4}, "lines": [{"line": "N 1s", "atom": "N1", "which_is": "N bonded to 2 H and Si", "atoms_like_it_with_itself": 4, "bond_lengths_ang": {"H": [1.01, 1.01], "Si": [1.74]}, "height_over_the_clean_face's_outermost_heavy_atom_ang": 0.0, "binding_energy_eV": {"r²SCAN": 402.5, "HSE06": 402.5, "PBEsol": 402.49}, "in_r²SCAN": {"bader_charge_without_and_with_the_hole_e": [-1.6, -1.44], "correction_for_the_hole's_images_already_included_eV": 2.61}}, {"line": "Si 2p3/2", "atom": "Si2", "which_is": "Si bonded to N and 3 Si", "atoms_like_it_with_itself": 4, "bond_lengths_ang": {"N": [1.74], "Si": [2.36, 2.37, 2.42]}, "height_over_the_clean_face's_outermost_heavy_atom_ang": -1.7, "binding_energy_eV": {"r²SCAN": 103.94, "HSE06": 104.03, "PBEsol": 104.0}, "shifts": [{"from": "the substrate's own line", "eV": {"r²SCAN": 0.69, "HSE06": 0.68, "PBEsol": 0.62}, "initial-state_part_in_r²SCAN_eV": 0.36, "final-state_part_in_r²SCAN_eV": 0.33}], "in_r²SCAN": {"bader_charge_without_and_with_the_hole_e": [0.88, -0.32], "correction_for_the_hole's_images_already_included_eV": 2.36}}, {"line": "Si 2p3/2", "atom": "Si3", "which_is": "Si bonded to H and 3 Si", "atoms_like_it_with_itself": 4, "bond_lengths_ang": {"H": [1.5], "Si": [2.35, 2.36, 2.42]}, "height_over_the_clean_face's_outermost_heavy_atom_ang": -1.7, "binding_energy_eV": {"r²SCAN": 103.53, "HSE06": 103.63, "PBEsol": 103.62}, "shifts": [{"from": "the substrate's own line", "eV": {"r²SCAN": 0.28, "HSE06": 0.27, "PBEsol": 0.23}, "initial-state_part_in_r²SCAN_eV": 0.02, "final-state_part_in_r²SCAN_eV": 0.26}], "in_r²SCAN": {"bader_charge_without_and_with_the_hole_e": [0.54, -0.72], "correction_for_the_hole's_images_already_included_eV": 2.34}}, {"line": "Si 2p3/2", "atom": "Si4", "which_is": "Si bonded to 4 Si", "atoms_like_it_with_itself": 8, "bond_lengths_ang": {"Si": [2.35, 2.36, 2.37, 2.38]}, "height_over_the_clean_face's_outermost_heavy_atom_ang": -2.9, "binding_energy_eV": {"r²SCAN": 103.11, "HSE06": 103.23, "PBEsol": 103.26}, "shifts": [{"from": "the substrate's own line", "eV": {"r²SCAN": -0.14, "HSE06": -0.13, "PBEsol": -0.12}, "initial-state_part_in_r²SCAN_eV": -0.2, "final-state_part_in_r²SCAN_eV": 0.06}], "in_r²SCAN": {"bader_charge_without_and_with_the_hole_e": [-0.04, -1.51], "range_of_the_like_atoms'_initial-state_shifts_from_this_one_eV": [0.0, 0.18], "correction_for_the_hole's_images_already_included_eV": 2.3}}], "agreement_of_the_functionals": {"shifts_whose_sign_they_agree_on": 3, "shifts_whose_sign_they_disagree_on": 0, "their_mean_span": "0.05 eV, or 12% of the shifts' mean size"}, "structure": {"about": "In Å, with z along the outward normal. The atoms with lines are numbered, and the slab's nearest atoms follow.", "cell_ang": [[10.872, 0.0, 0.0], [0.0, 10.872, 0.0], [0.0, 0.0, 22.0]], "atoms": ["N1 0.00 0.00 0.00", "Si2 0.31 -0.50 -1.64", "Si3 -0.72 -4.95 -1.68", "Si4 -4.20 -4.16 -2.88", "H -0.41 -0.70 0.61", "H -0.50 0.87 0.12", "H -0.34 -5.32 -0.28", "Si -2.93 -5.45 -4.38", "Si -1.64 -6.74 -2.89", "Si 1.07 -4.02 -2.89", "Si 1.24 1.28 -2.89", "Si -5.13 -5.93 -1.64", "Si -1.48 -1.44 -2.89", "Si -2.41 -3.21 -1.64", "Si -5.65 -2.74 -4.13", "Si 1.99 -2.23 -1.68", "H 2.31 2.00 0.60", "H 2.37 -2.60 -0.28", "N -5.44 -5.44 0.00", "N -2.72 -2.72 0.00", "H -5.94 -4.57 0.12", "Si -0.21 -2.74 -4.38", "Si 2.51 -0.02 -4.38"]}, "run_times": ["the ground state of a slab in VASP, in PBEsol and then r²SCAN, with its answer to a field (88 atoms): 546 s on 16 vCPUs (AMD EPYC).", "the ground state of a slab in VASP, in PBEsol and then r²SCAN and then HSE06 (88 atoms): 604 s on 16 vCPUs (AMD EPYC).", "a core hole of a slab in VASP, in PBEsol and then r²SCAN, 5 runs (88 atoms): 236 to 297 s each on 16 vCPUs (AMD EPYC).", "a core hole of a slab in VASP, in PBEsol and then r²SCAN and then HSE06, 5 runs (88 atoms): 369 to 533 s each on 16 vCPUs (AMD EPYC)."]}